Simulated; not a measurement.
{"formula": "ZrRhPdCu", "space_group": "F-43m", "property": "relaxed structure and formation energy", "method": {"name": "r²SCAN", "program": "dft", "known_error": "On alloys and other crystals with few anions or none in our tests, it missed measured formation enthalpies by 0.05 eV per atom and volumes by 1.5% on average. Its competing phases and elements may have used any of our builds. Put on one zero, their energies agreed within 0.13 meV per atom in nine of ten, but about one magnetic run in fifty ended in another state."}, "notes": ["A learned potential took the relaxation's first steps, and DFT finished it. No distortion of lower symmetry was looked for, except any that an order of spins or orbitals brings, so the crystal may be unstable against one.", "The hull is built from a list of measured and predicted phases of these elements, in the same method. Most of those were relaxed by a learned potential and then loosely by DFT, which in a few left the potential's cell as it was.", "In our tests the cohesive energies of 22 transition metals missed by 0.4 eV per atom on average, and a compound carries its elements' errors in proportion.", "The states at the Fermi level are averaged over about 0.1 eV.", "The formation energy is relative to ω-Zr (lower in r²SCAN than its usual form), fcc Rh, fcc Pd (ferromagnetic in r²SCAN, unlike the real metal; the moments lower that metal by about 10 meV per Pd atom) and fcc Cu.", "Our list of phases has no other structure of this formula, so none was compared."], "values": {"formation_energy_eV_per_atom": -0.567, "energy_above_hull_meV_per_atom": 94, "cohesive_energy_eV_per_atom": 5.35, "band_gap_eV": 0.0, "states_at_fermi_level_per_eV_per_atom": 0.44, "unenhanced_sommerfeld_coefficient_mJ_per_K2_per_mol_of_atoms": 1.03, "density_g_per_cm3": 9.85, "volume_Å3_per_atom": 15.34, "magnetic_order": "none", "dimensions_of_bonding": 3, "is_polar": false, "nearest_neighbours_Å": {"Rh–Cu": 2.71, "Zr–Pd": 2.71, "Zr–Rh": 2.71}, "neighbours": {"Zr": "4 Rh at 2.71 Å, 4 Pd at 2.71 Å and 6 Cu at 3.13 Å", "Rh": "4 Cu at 2.71 Å, 4 Zr at 2.71 Å and 6 Pd at 3.13 Å", "Pd": "4 Zr at 2.71 Å, 4 Cu at 2.71 Å and 6 Rh at 3.13 Å", "Cu": "4 Rh at 2.71 Å, 4 Pd at 2.71 Å and 6 Zr at 3.13 Å"}, "lowest_mixture_of_other_formulas": [{"formula": "ZrPd3", "space_group": "P6_3/mmc", "share_of_atoms": 0.286, "formation_energy_eV_per_atom": -0.847, "structure_is_from": "the Materials Project"}, {"formula": "ZrRh2Cu", "space_group": "P4/mmm", "share_of_atoms": 0.286, "formation_energy_eV_per_atom": -0.65, "structure_is_from": "Alexandria"}, {"formula": "ZrPdCu4", "space_group": "F-43m", "share_of_atoms": 0.214, "formation_energy_eV_per_atom": -0.342, "structure_is_from": "OQMD"}, {"formula": "Zr2Rh3Cu", "space_group": "P-3m1", "share_of_atoms": 0.214, "formation_energy_eV_per_atom": -0.745, "structure_is_by_analogy": true}], "energy_above_that_mixture_meV_per_atom": 94}, "structure": {"cell": {"a": 6.261}, "sites": [["Zr", "4a", 0, 0, 0], ["Rh", "4c", 0.25, 0.25, 0.25], ["Pd", "4d", 0.75, 0.75, 0.75], ["Cu", "4b", 0.5, 0.5, 0.5]], "relaxed_in": "r²SCAN", "before_relaxation": {"source": "a calculated one from the Alexandria database", "space_group": "F-43m", "cell": {"a": 6.33}, "sites": [["Zr", "4a", 0, 0, 0], ["Rh", "4c", 0.25, 0.25, 0.25], ["Pd", "4d", 0.75, 0.75, 0.75], ["Cu", "4b", 0.5, 0.5, 0.5]]}}, "notes_on_the_results": {"notes": ["No lower state came from starting with parallel spins."]}, "run_times": {"relaxation_and_ground_state": ["The learned potential PET-MAD, first guess at the structure, which DFT may not use (4 atoms): 8 s on 4 vCPUs (AMD EPYC).", "r²SCAN single point, 4 runs (4 atoms): from 7 s (8×8×8 k-mesh, light settings) to 13 s (5×5×5 k-mesh, spin-polarised) on 4 vCPUs (Intel Xeon), summing to 40 s.", "r²SCAN relaxation, 2 runs (4 atoms, 4 steps): 12 s (9×9×9 k-mesh) and 26 s (15×15×15 k-mesh) on 4 vCPUs (Intel Xeon).", "r²SCAN single point with band energies (4 atoms, 9×9×9 k-mesh, bands at 132 k-points): 14 s on 4 vCPUs (Intel Xeon).", "Together these used 6.7 vCPU-minutes."]}}